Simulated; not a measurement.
{"formula": "Co4Ga3Ge", "space_group": "P4/mmm", "property": "optical response and colour of a metal", "method": {"name": "r²SCAN", "program": "dft", "known_error": "In our tests on 21 metals, its reflectance near 633 nm missed the measured one by 4 percentage points in the median, but by 19 to 28 in copper, TiN and AuAl₂, and in an earlier test by 38 in VN."}, "notes": ["The spectrum is that of independent particles, without local fields or spin–orbit coupling. The free electrons' damping isn't calculated, but taken as 0.1 eV. The transitions between bands are smeared by 0.1 eV, and their lifetimes, which would smooth peaks and dips, are left out.", "A reflectance is a flat surface's at normal incidence, and the colour is that of its mirror reflection in daylight. They and ε are means over polarisations. The film is free-standing and has that mean ε, and the sunlight is AM1.5G. The sphere is far smaller than the wavelength, and a value for a range is a mean over photon energy.", "These are the figures of the magnetic order that is given, and can change much with that order. The plasma energy and colour can be far off if the moments are false. Its magnetic order, with its orbitals, has less symmetry than the structure, and so adds to any difference between polarisations. Domains, or warmth, would average that part out.", "The lowest plasmon is taken as the first energy at which ε₁ rises through zero with an ε₂ under 2, or under 5 if that zero is sharp. The strongest peak of energy loss can lie far higher. Over 8 eV ε₁ often grazes zero, so the plasmon can be many eV wide, and another zero could have counted. Its energy hasn't been tested against measurement.", "The remaining notes are on the crystal's structure and ground state.", "r²SCAN puts the magnetic metals Cr, Fe and Co too low in energy beside many of their compounds, so one that has been made can seem unstable, most of all where that element is among its competing phases.", "r²SCAN can give a metal moments that are too large, or that the real one lacks, and can choose the wrong order."], "caution": "The crystal's structure or ground state is in some doubt; see the notes after the results.", "values": {"unscreened_plasma_energy_of_free_electrons_eV": 4.52, "least_unscreened_plasma_energy_over_polarisations_eV": 2.95, "polarisation_of_plasmon_and_onset": "across c", "lowest_plasmon_eV": 19.89, "interband_onset_eV": null, "reflectance_percent": {"450 nm": 43, "550 nm": 45, "633 nm": 47, "650 nm": 47}, "permittivity_at_633_nm": {"ε1": 1.6, "ε2": 15}, "interband_ε2": {"0.5 eV": 43, "0.75 eV": 31, "1 eV": 20, "1.25 eV": 17, "1.5 eV": 17, "2 eV": 14, "3 eV": 9.6, "5 eV": 12}, "colour_CIELAB": {"L*": 73, "a*": 0, "b*": 3, "C*": 3}, "sunlight_absorbed_by_an_opaque_piece_percent": 47, "daylight_through_a_10_nm_film_percent": 31, "width_of_hyperbolic_range_eV": 0.0, "absorption_of_a_small_sphere_in_water_um2_per_um3": {"400 to 700 nm": 18, "700 to 1350 nm": 7.8}, "mean_interband_ε2_from_800_to_2500_nm": 24}, "structure": {"cell": {"a": 2.87, "c": 11.392}, "sites": [["Co", "2g", 0, 0, 0.1241], ["Co", "2g", 0, 0, 0.3782], ["Ga", "1c", 0.5, 0.5, 0], ["Ga", "2h", 0.5, 0.5, 0.2476], ["Ge", "1d", 0.5, 0.5, 0.5]], "relaxed_in": "r²SCAN", "starting_structure": "a calculated one from the Alexandria database"}, "ground_state": {"method": "r²SCAN", "program": "dft", "energy_above_hull_meV_per_atom": 52, "magnetic_order": "ferrimagnetic", "kind_of_order_is_decided_in_this_method": false}, "notes_on_the_results": {"notes": ["The DFT code found the electrons' ground state again for the spectrum, with its own PAW datasets, at the structure that an earlier build had relaxed. The spectrum's ε₁ includes, at each photon energy, the part from the empty bands above those that are summed, and from the atoms' cores where their datasets allow that.", "The free electrons' plasma energy is 4.52 eV (5.1 across c and 3.0 along c). The plasmon is given for light polarised across c, where the crystal conducts best. That polarisation's ε₁ first rises through zero at 1.49 eV, but with an ε₂ of 16 that is too damped to count as a plasmon. The lowest zero that is sharp, or has little loss, is the plasmon at 19.89 eV.", "Up to 8 eV, the mean ε₂ of the transitions between bands has a local peak of 19 at 6.2 eV. For light polarised across c, the ε₂ of the transitions between bands is already over 1 at 0.3 eV, the lowest energy that is looked at, so no onset is given. A clear window, in which it stays under 1 just above the plasmon, is looked for only where the plasmon lies under 5 eV.", "At 633 nm, depending on the polarisation, it reflects 45% across c and 50% along c, a contrast of 4 points by the unrounded values.", "Between 0.5 and 5 eV, a small sphere of it in water absorbs with its most prominent peak at 3.20 eV, where its cross-section for each volume is 30 μm² per μm³ and ε is 1.3 + 7.7i for the polarisation that absorbs most. The sphere's plasmon needs ε₁ near −3.5 and a small ε₂.", "From 1.50 eV to 1.67 eV, ε₁ is negative for one polarisation and positive for another. But to count as hyperbolic it has to be larger in size than ε₂ in both, and no such range is 0.05 eV wide. Within that stretch it comes nearest at 1.53 eV, where ε is 0.33 + 16i across c and −0.44 + 20i along c.", "The remaining notes are on the crystal's structure and ground state.", "The magnetic order is undecided, since the lowest states are too close to rank with confidence.", "In its magnetic order, a distortion shifts atoms by up to 0.01 Å, which is averaged out in the structure that is given."]}, "run_times": {"this_property": ["r²SCAN single point with independent-particle optics (8 atoms, 1,152 k-points, 53 empty bands, k·p interpolation between the k-points, spin-polarised): 7.8 min on 16 vCPUs (Intel Xeon)."]}}